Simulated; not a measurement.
{"material": "amorphous Fe₇₆Ta₁₃W₁₁", "nominal_atomic_percent": {"Fe": 76.0, "Ta": 13.0, "W": 11.0}, "how_its_cells_were_made": "The learned potential PET-OMat-S 1.0 cooled 4 melts of about 100 atoms (starting temperature 1800 to 2100 K) at 14 to 47 K/ps, with its pressure corrected to DFT's, to 45% of their starting temperature, and then to 300 K in a few ps. VASP, in r²SCAN at one k-point, with collinear spin from a ferromagnetic start, then relaxed each glass's atoms and volume at 0 K. So fast a quench leaves more disorder than a real glass has, and the composition may really crystallise or unmix.", "cell": "Number 3 of 4. One cell's values scatter about the glass's.", "atoms_in_the_cell": {"Fe": 74, "Ta": 12, "W": 11}, "structure": {"method": "A learned potential's quench, relaxed in r²SCAN by VASP.", "cubic_cell_side_angstrom": 10.839, "positions_angstrom": {"Fe": [[9.73, 7.85, 4.54], [8.91, 6.83, 6.83], [1.88, 2.36, 0.73], [0.11, 1.38, 8.57], [9.47, 1.32, 3.16], [2.63, 10.19, 4.5], [4.67, 5.26, 1.52], [0.41, 4.9, 0.73], [5.72, 9.21, 8.21], [3.33, 1.73, 5.39], [9.64, 4.11, 6.87], [10.41, 2.29, 0.42], [1.68, 0.53, 10.06], [9.24, 6.08, 0.04], [4.71, 3.13, 3.0], [10.55, 3.5, 4.71], [3.85, 8.37, 6.34], [9.11, 5.53, 4.59], [9.51, 6.69, 2.39], [1.28, 8.17, 5.25], [3.59, 0.22, 0.57], [9.68, 9.43, 2.47], [3.8, 5.35, 3.79], [7.14, 7.37, 5.16], [5.85, 8.98, 1.23], [0.99, 8.48, 2.93], [8.79, 1.95, 9.18], [8.24, 3.21, 4.82], [6.46, 7.0, 7.52], [2.56, 6.04, 5.84], [2.21, 3.61, 4.43], [1.63, 2.98, 9.39], [10.21, 8.87, 6.77], [8.07, 1.74, 0.89], [7.6, 7.96, 2.98], [5.5, 5.13, 10.06], [0.57, 2.95, 2.61], [2.99, 1.55, 2.75], [5.0, 0.64, 3.74], [10.58, 6.57, 8.79], [6.49, 3.67, 1.22], [8.29, 9.9, 4.59], [1.04, 1.42, 4.55], [5.71, 4.56, 7.66], [5.22, 2.16, 7.19], [9.31, 10.58, 8.27], [5.04, 6.17, 5.64], [7.53, 2.88, 7.13], [10.37, 4.04, 9.23], [10.78, 10.15, 4.54], [1.97, 9.24, 0.48], [1.65, 5.15, 8.14], [4.74, 0.75, 9.29], [8.21, 8.49, 0.76], [3.61, 4.07, 6.5], [6.37, 7.7, 9.89], [4.29, 7.41, 0.11], [1.88, 7.17, 9.94], [7.05, 0.59, 7.72], [2.54, 4.18, 2.08], [2.92, 1.45, 7.93], [3.91, 3.53, 8.77], [5.68, 9.19, 4.42], [0.22, 6.0, 6.19], [0.46, 9.26, 9.18], [5.66, 3.42, 5.24], [6.94, 0.99, 5.22], [3.24, 7.69, 4.11], [5.66, 1.13, 1.3], [6.97, 2.26, 3.11], [7.35, 5.09, 6.12], [7.69, 9.26, 6.75], [8.48, 3.87, 10.78], [5.18, 7.25, 2.81]], "Ta": [[4.62, 10.71, 6.51], [6.67, 5.13, 3.53], [1.43, 10.62, 6.85], [0.81, 5.77, 3.55], [0.98, 0.19, 2.09], [8.03, 5.25, 8.77], [6.93, 10.52, 10.17], [3.36, 9.43, 9.1], [6.41, 2.63, 9.6], [9.53, 1.18, 6.14], [9.73, 10.64, 0.05], [8.7, 8.26, 9.11]], "W": [[3.65, 9.41, 2.35], [4.19, 2.89, 0.42], [10.79, 7.87, 0.51], [6.99, 6.25, 1.0], [1.19, 2.93, 6.78], [7.46, 10.56, 2.3], [4.04, 6.54, 8.32], [9.08, 4.08, 2.33], [2.87, 5.04, 10.44], [2.5, 6.82, 1.71], [1.71, 7.76, 7.58]]}}, "density": {"method": "The volume that VASP's r²SCAN gave after the learned potential's quench.", "known_error": "Against 31 measured amorphous metals it was 3% high on average, and its root-mean-square error in a change was 9%.", "g_per_cm3": 10.9}}